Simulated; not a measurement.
{"subject": "Diffusion of one W adatom on monolayer h-BN under 3% of biaxial tension", "series": ["Adatoms on monolayer h-BN under 3% of biaxial tension, in which the adatom changes", "W adatoms on monolayer h-BN, under strain, in which the biaxial strain changes"], "substrate": "The cell has B₂₅N₂₅ and one adatom, in 12.87 × 12.87 Å at 60°, and is 15.5 Å high. The sheet is free-standing, with no atom held, and its unstrained r²SCAN+rVV10 lattice constant is 2.499 Å. The clean slab was relaxed in each semilocal method, also from one random shake, which found nothing lower by over 0.02 eV.", "method": {"r²SCAN+rVV10": "Plane-wave PAW in the DFT code, with a cutoff of 510 eV (the middle of a smooth one), 2 × 2 k-points centred on Γ, Gaussian smearing of 0.01 eV extrapolated to zero, and a dipole correction. Spin is collinear, with a free moment. Each site and saddle is converged to 0.03 eV/Å on DFT's own forces, and each saddle's DFT curvature along its path is negative or nearly zero, unless a doubt says otherwise. Forces had an SCF tolerance of 1e-6 eV an atom, which is looser than the default. Each energy had the default, and the program's search for lower electronic states.", "rev-vdW-DF2": "Converged in the same way at its own lattice constant (+0.4%), with a cutoff of 510 eV. r²SCAN+rVV10's points didn't give its barriers, so it had a search of its own, from those paths.", "PBEsol": "Converged in the same way at its own lattice constant (+0.2%), with a cutoff of 510 eV. r²SCAN+rVV10's points didn't give its barriers, so it had a search of its own, from those paths.", "HSE06+D3(BJ)": "Single points on r²SCAN+rVV10's structures, at 510 eV, with the search for lower electronic states. D3 has its published weights, under which its coefficients can jump along a path, so the barriers are HSE06's without it. Only each route's highest saddle was repeated.", "search": "The learned potential PET-MAD-S v1.6.0 and then PET-OMat-S v1.0.0, corrected to this case's 111 r²SCAN+rVV10 points, proposed the structures. From 6 unlike places it found 5 sites and traced 5 paths between sites. Exchange with the surface's atoms isn't covered. Every energy here is DFT's, but which sites a saddle joins, and the stability of each point in other directions, rest on that corrected potential.", "left_out": "The energies have no zero-point or thermal part, and no spin–orbit coupling. The cell is neutral, and the surface has no defects but those named."}, "known_errors": ["Against 87 measured barriers on flat faces, mostly of metals, r²SCAN+rVV10's median error is 26% (0.08 eV), more often too high than too low, which misses our mark of 20%. Between cases that share an adatom or a substrate and differ by over 0.1 eV, it has the right order in 169 of 186 pairs, with a mean error of 47% of the mean difference. The measurements have errors too, and those of different laboratories sometimes differ severalfold. Only 9 of them aren't on metals (Ge(001), Si(001), TiO2(110), graphene), and there the median error is 31% (0.09 eV), or 26% in PBEsol.", "Against 26 measured adsorption energies of metal atoms, nearly all on metals, r²SCAN+rVV10's median error is 26% (0.53 eV; always guessing the measured median gives 15%), and it binds too strongly in 21. That misses our mark of 10%.", "A harder search from other starts, begun on another potential, was made for 10 random cases of this sort. It changed 1 of 8 barriers by over 0.03 eV (+0.03 eV), and 1 more had a value in only one of the searches. Rearranged structures are only met by chance, and it met one over 0.1 eV below the usual search's lowest in none of those cases. In one its lowest site was 0.4 eV (15%) higher.", "In 5 random cases on sheets, a wider cell changed barriers by a mean of 0.01 eV (2% of their mean size) and at most 0.02 eV, and adsorption energies by a mean of 0.03 eV (1% of their mean size) and at most 0.08 eV. In 1 case the larger cell gave no barrier."], "meanings": "An adsorption energy is from the clean slab and the free atom, and is negative where the atom binds. A barrier for hopping is the highest saddle on the lowest route that was found from the adatom's lowest site to a copy of it, less that site's energy. A structure counts as rearranged, and not as a site, if an atom of the slab has left its place, or if the adatom lies over 2 Å below where it would touch the slab from above (by covalent radii).", "doubts": ["Some of these results are doubtful; see the notes after them."], "energies_eV": {"barrier for hopping, in the easiest direction": {"r²SCAN+rVV10": 0.008, "rev-vdW-DF2": 0.108, "PBEsol": 0.043, "HSE06": 0.016}, "adsorption energy": {"r²SCAN+rVV10": -0.393, "rev-vdW-DF2": -0.52, "PBEsol": -0.43, "HSE06+D3(BJ)": -0.43}}, "agreement_between_methods": ["The barrier for hopping spans 0.100 eV among these 4 methods, or 229% of their mean size.", "The adsorption energy spans 0.127 eV among these 4 methods, or 29% of their mean size.", "They agree on the sign of each energy that more than one of them gives."], "rates_per_second": {"about": "At 25, 100, 250 and 400 °C, for crossing one copy of that saddle from the site that its barrier counts from, by transition-state theory with no tunnelling or recrossing. The prefactors haven't been checked against measurements, and an error of 0.1 eV in a barrier changes a rate 49-fold at 25 °C and 5.6-fold at 400 °C.", "hopping, in the easiest direction": {"prefactor": "6.2e12, 7.8e12, 1.1e13, 1.4e13 (assumed to be kT/h, so these rates may be tenfold off or more)", "note": "The barrier is under 3 kT from 25 °C in r²SCAN+rVV10, PBEsol and HSE06, and from 250 °C in rev-vdW-DF2. The motion is then no longer by separate hops, and the rate is only a scale.", "r²SCAN+rVV10": "4.6e12, 6.1e12, 9.1e12, 1.2e13", "rev-vdW-DF2": "9.3e10, 2.7e11, 9.9e11, 2.2e12", "PBEsol": "1.2e12, 2.0e12, 4.2e12, 6.7e12", "HSE06": "3.3e12, 4.7e12, 7.6e12, 1.1e13", "fastest_over_slowest": "49, 22, 9.2, 5.6"}}, "routes_in_r²SCAN+rVV10": {"barrier for hopping, in the easiest direction": "Routes of this height span the whole plane. On the corrected potential one of them has 5 moves, of 0.7, 0.4, 0.7, 0.4 and 0.7 Å, and advances by (1.3, -2.2) Å."}, "sites_and_saddles_in_r²SCAN+rVV10": {"lowest site": {"place": "the site above N", "nearest_neighbours_A": "1 N at 2.60, 1 B at 2.97, 1 B at 2.99, 1 B at 3.00", "height_over_the_clean_slab's_outermost_atom_A": 2.6, "most_displaced_atom_of_the_slab": "B, by 0.02 Å", "adatom's_Bader_charge_e": 0.11, "adatom's_Hirshfeld_moment_muB": 5.48, "cell's_moment_muB": 6.0, "highest_filled_and_lowest_empty_level_at_the_sampled_k_points_from_the_vacuum_eV": {"r²SCAN+rVV10": [-3.91, -2.11], "HSE06+D3(BJ)": [-4.35, -2.33]}, "atoms_around_the_adatom_A": "W 0.00 0.00 0.00; N 0.03 0.03 -2.60; B -1.27 -0.72 -2.58; B 1.33 -0.72 -2.58; B 0.03 1.52 -2.58; N -1.26 -2.21 -2.60; N -2.55 0.03 -2.60; N 1.32 -2.21 -2.60; N -1.26 2.26 -2.60; N 2.61 0.03 -2.60; N 1.32 2.26 -2.60; B 0.03 -2.95 -2.60; B -2.55 1.51 -2.60; B 2.61 1.51 -2.60"}, "saddle of the hop": {"energy_over_the_lowest_site_eV": 0.008, "place": "0.2 Å from the site above B", "nearest_neighbours_A": "1 B at 2.61, 1 N at 2.93", "height_over_the_clean_slab's_outermost_atom_A": 2.65, "most_displaced_atom_of_the_slab": "B, by 0.05 Å", "adatom's_Bader_charge_e": 0.12, "adatom's_Hirshfeld_moment_muB": 5.48, "cell's_moment_muB": 6.0, "highest_filled_and_lowest_empty_level_at_the_sampled_k_points_from_the_vacuum_eV": {"r²SCAN+rVV10": [-4.25, -2.04], "HSE06+D3(BJ)": [-4.75, -2.23]}, "adatom's_rough_share_of_the_motion_along_the_path": 0.97, "atoms_around_the_adatom_A": "W 0.00 0.00 0.00; B -0.06 0.25 -2.59; N -0.06 -1.25 -2.65; N 1.24 0.99 -2.65; N -1.36 0.99 -2.65; B 1.23 -1.99 -2.65; B -1.35 -1.99 -2.65; B 2.52 0.24 -2.65; B -2.64 0.24 -2.65; B 1.23 2.48 -2.65; N 2.52 -1.24 -2.65; B -1.35 2.48 -2.65; N -2.64 -1.24 -2.65; N -0.06 3.22 -2.64"}, "other site 1": {"energy_over_the_lowest_site_eV": 0.003, "place": "a bond's middle", "nearest_neighbours_A": "1 B at 2.69, 1 N at 2.73", "height_over_the_clean_slab's_outermost_atom_A": 2.63, "most_displaced_atom_of_the_slab": "B, by 0.05 Å", "adatom's_Bader_charge_e": 0.12, "adatom's_Hirshfeld_moment_muB": 5.48, "cell's_moment_muB": 6.0, "highest_filled_and_lowest_empty_level_at_the_sampled_k_points_from_the_vacuum_eV": {"r²SCAN+rVV10": [-4.05, -2.08]}, "atoms_around_the_adatom_A": "W 0.00 0.00 0.00; B 0.65 -0.39 -2.58; N -0.65 0.36 -2.63; B -0.64 1.85 -2.63; N 1.94 0.36 -2.63; B -1.94 -0.39 -2.63; N 0.65 -1.88 -2.63; N 0.65 2.59 -2.63; B 1.94 1.84 -2.63; N -1.93 -1.88 -2.63; B -0.64 -2.62 -2.63; N -1.93 2.59 -2.63; N -3.22 0.36 -2.63; B 3.23 -0.39 -2.63; B 1.94 -2.62 -2.63"}}, "in_the_other_searches": {"rev-vdW-DF2": {"lowest site": {"place": "the site above N", "nearest_neighbours_A": "1 N at 2.15, 3 B at 2.66", "size_of_the_adatom's_moment_muB": 3.47}, "saddle of the easiest hop": {"place": "0.4 Å from the site above B", "nearest_neighbours_A": "1 B at 2.62, 1 N at 2.88", "size_of_the_adatom's_moment_muB": 5.43}}, "PBEsol": {"lowest site": {"place": "the site above N", "nearest_neighbours_A": "1 N at 2.40, 3 B at 2.80", "size_of_the_adatom's_moment_muB": 5.24}, "saddle of the easiest hop": {"place": "0.4 Å from a hexagon's centre", "nearest_neighbours_A": "1 B at 2.58, 1 N at 2.74, 1 N at 2.75, 1 B at 2.93, 1 B at 2.94", "size_of_the_adatom's_moment_muB": 5.24}}}, "clean_surface": {"band_edges_on_a_Γ_centred_3x3_mesh_from_the_vacuum_eV": {"r²SCAN+rVV10": [-6.15, -1.03], "HSE06+D3(BJ)": [-6.68, -0.94]}, "the_same_at_the_k_points_of_the_adatom's_runs,_which_can_miss_the_edges": {"r²SCAN+rVV10": [-6.32, -0.93], "HSE06+D3(BJ)": [-6.86, -0.94]}}, "free_atom": {"moment_muB": {"r²SCAN+rVV10": 6.0, "rev-vdW-DF2": 6.0, "PBEsol": 6.0, "HSE06+D3(BJ)": 6.0}, "note": "Each is that method's lowest state, while the real atom has 4 unpaired electrons (by ASE's table)."}, "notes_on_the_results": {"doubts": ["At the saddle of the hop the curvature along the estimated path is +0.13 eV/Å² in rev-vdW-DF2, so it may be a shallow dip beside a slightly higher saddle.", "For the lowest site and saddle of the hop, the program warned in HSE06+D3(BJ) that D3's coefficients switch near this geometry, which affects the adsorption energy.", "In rev-vdW-DF2 the spin differs between a site and its saddle. The barrier assumes that it changes freely, and a crossing of the two states elsewhere on the path could lie higher.", "The methods give the adatom unlike spins at its lowest site, with 5.5 μB in r²SCAN+rVV10, 3.5 μB in rev-vdW-DF2, 5.2 μB in PBEsol and 5.5 μB in HSE06+D3(BJ)."]}, "run_times": ["r²SCAN+rVV10 scan of a sheet's lattice constant in the DFT code (2 atoms): 7 s on 8 vCPUs (AMD EPYC).", "r²SCAN+rVV10 relaxation of a clean slab (50 atoms): 43 s on 16 vCPUs (AMD EPYC).", "search for sites and paths on the learned potential PET-MAD-S v1.6.0 (51 atoms): 51 s on 8 vCPUs (Intel Xeon).", "r²SCAN+rVV10 single points that steer the search in the DFT code, 8 runs (51 atoms): 10 to 21 s each on one H100.", "search for sites and paths on the learned potential PET-OMat-S v1.0.0, corrected to the DFT points so far, 17 runs (51 atoms): 75 to 269 s each on 8 vCPUs (AMD EPYC, Intel Xeon).", "r²SCAN+rVV10 points that settle a minimum, and its search for lower states, in the DFT code, 6 runs (51 atoms): 29 to 75 s each on one H100.", "r²SCAN+rVV10 points that settle a saddle, and its search for lower states, in the DFT code, 6 runs (51 atoms): 47 to 114 s each on one H100.", "r²SCAN+rVV10 single point of a clean slab, with the search for lower states, in the DFT code (50 atoms): 9 s on one H100.", "r²SCAN+rVV10 states of a free atom in the DFT code (1 atoms): 32 s on 8 vCPUs (AMD EPYC).", "r²SCAN+rVV10 single point of a clean slab, for its band edges, in the DFT code (50 atoms): 9 s on 32 vCPUs (Intel Xeon).", "r²SCAN+rVV10 single points for the adatom's vibrations in the DFT code, 2 runs (51 atoms): 18 to 21 s each on one H100.", "rev-vdW-DF2 scan of a sheet's lattice constant in the DFT code (2 atoms): 8 s on 8 vCPUs (AMD EPYC).", "rev-vdW-DF2 relaxation of a clean slab, 2 runs (50 atoms): 9 to 13 s each on one H100.", "rev-vdW-DF2 single point of a clean slab, with the search for lower states, in the DFT code (50 atoms): 10 s on one H100.", "rev-vdW-DF2 states of a free atom in the DFT code (1 atoms): 27 s on 8 vCPUs (AMD EPYC).", "rev-vdW-DF2 points that settle a saddle, and its search for lower states, in the DFT code, 4 runs (51 atoms): 58 to 116 s each on one H100.", "rev-vdW-DF2 points that settle a minimum, and its search for lower states, in the DFT code, 4 runs (51 atoms): 24 to 41 s each on one H100.", "rev-vdW-DF2 single points that steer the search in the DFT code, 2 runs (51 atoms): 11 to 17 s each on one H100.", "PBEsol scan of a sheet's lattice constant in the DFT code (2 atoms): 7 s on 8 vCPUs (AMD EPYC).", "PBEsol relaxation of a clean slab, 2 runs (50 atoms): 8 to 12 s each on one H100.", "PBEsol single point of a clean slab, with the search for lower states, in the DFT code (50 atoms): 9 s on one H100.", "PBEsol states of a free atom in the DFT code (1 atoms): 14 s on 8 vCPUs (AMD EPYC).", "PBEsol points that settle a saddle, and its search for lower states, in the DFT code, 7 runs (51 atoms): 45 to 88 s each on one H100.", "PBEsol points that settle a minimum, and its search for lower states, in the DFT code, 4 runs (51 atoms): 43 to 55 s each on one H100.", "HSE06+D3(BJ) single point of a clean slab, with the search for lower states, in the DFT code (50 atoms): 18 s on one H100.", "HSE06+D3(BJ) states of a free atom in the DFT code (1 atoms): 36 s on 8 vCPUs (AMD EPYC).", "HSE06+D3(BJ) single point of a clean slab, for its band edges, in the DFT code (50 atoms): 9 s on one H100.", "HSE06+D3(BJ) single points, with the search for lower states, in the DFT code (51 atoms): 35 s on one H100."]}